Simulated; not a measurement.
{"formula": "HfNBr", "space_group": "R-3m", "property": "Seebeck coefficient against doping and temperature", "of": {"carriers": "electrons"}, "method": {"name": "Boltzmann equation at a constant relaxation time, on r²SCAN's bands with spin–orbit coupling and without rVV10", "program": "The DFT code and BoltzTraP2 26.3.1", "known_error": "In our only tests with gaps over 1 eV in r²SCAN, on three oxides and TiCoSb, whose gaps reach 2.2 eV, it fell short of all 14 measured coefficients, typically by a third. Our checks add no k-points between the lines that a note describes, so a value can occasionally be off by several times what they show, above all where many bands cross near an edge, as in a supercell."}, "notes": ["Each mass is that of one parabolic band with as many electrons and the same conductivity or Seebeck coefficient.", "While one sign of carrier conducts, the coefficient depends on how the relaxation time changes with energy, and not on its length. The second set of values has scattering in proportion to the density of states, which in doped crystals missed measurements by more, nearly always falling short, and sometimes had the wrong sign.", "The highest power factor is sought among the dopings of 10¹⁷ to 10²¹ per cm³ that give the coefficient the carriers' own sign, and leave the Fermi level within 0.5 eV of the gap.", "Doping only moves the Fermi level in the static crystal's bands, which is crude at 10²¹ per cm³. Phonon drag and polarons are left out, and whether the crystal can be so doped or so heated isn't calculated.", "The remaining notes are on the crystal's structure and ground state.", "The gap in r²SCAN+rVV10 is typically 20 to 30% too narrow, by our tests."], "caution": "Some of these results are doubtful; see the notes after them.", "structure": {"cell": {"a": 3.603, "c": 29.341}, "sites": [["Hf", "6c", 0, 0, 0.2107], ["N", "6c", 0, 0, 0.1373], ["Br", "6c", 0, 0, 0.3887]], "relaxed_in": "r²SCAN+rVV10", "starting_structure": "a calculated one from the Materials Project"}, "values": {"net_doping_per_cm3": [1e+18, 1e+19, 1e+20, 1e+21], "seebeck_coefficient_microvolt_per_K": {"300 K": [-593, -395, -197, -37], "600 K": [-653, -454, -256, -71], "900 K": [-687, -489, -290, -98]}, "seebeck_coefficient_with_scattering_by_density_of_states_microvolt_per_K": {"300 K": [-594, -395, -197, -36], "600 K": [-653, -454, -256, -69], "900 K": [-686, -488, -289, -96]}, "seebeck_coefficient_by_axis_microvolt_per_K": {"a": {"300 K": [-593, -395, -197, -37], "600 K": [-653, -454, -256, -71], "900 K": [-687, -489, -291, -98]}, "c": {"300 K": [-582, -383, -184, -18], "600 K": [-631, -432, -233, -39], "900 K": [-656, -458, -259, -56]}}, "conductivity_over_relaxation_time_1e18_per_ohm_m_s": {"300 K": [0.032, 0.32, 3.2, 32], "600 K": [0.032, 0.32, 3.2, 32], "900 K": [0.032, 0.32, 3.2, 32]}, "conductivity_over_relaxation_time_by_axis_1e18_per_ohm_m_s": {"a": {"300 K": [0.047, 0.47, 4.7, 48], "600 K": [0.047, 0.47, 4.7, 48], "900 K": [0.047, 0.47, 4.7, 47]}, "c": {"300 K": [0.00081, 0.0081, 0.079, 0.53], "600 K": [0.00071, 0.0071, 0.069, 0.49], "900 K": [0.00063, 0.0063, 0.061, 0.45]}}, "undoped_seebeck_coefficient_microvolt_per_K": {"900 K": -318}, "undoped_seebeck_coefficient_with_scattering_by_density_of_states_microvolt_per_K": {"900 K": -183}, "undoped_seebeck_coefficient_by_axis_microvolt_per_K": {"a": {"900 K": -641}, "c": {"900 K": 1228}}, "undoped_conductivity_over_relaxation_time_1e18_per_ohm_m_s": {"900 K": 2e-05}, "undoped_conductivity_over_relaxation_time_by_axis_1e18_per_ohm_m_s": {"a": {"900 K": 2.5e-05}, "c": {"900 K": 1.1e-05}}, "undoped_carriers_of_each_sign_per_cm3": {"900 K": 390000000000000.0}, "fermi_level_above_the_conduction_band_bottom_eV": {"300 K": [-0.13, -0.07, 0.0, 0.2], "600 K": [-0.29, -0.17, -0.04, 0.19], "900 K": [-0.46, -0.28, -0.1, 0.19]}, "conductivity_mass_in_electron_masses": {"300 K": [0.89, 0.89, 0.89, 0.88], "600 K": [0.88, 0.88, 0.88, 0.89], "900 K": [0.88, 0.88, 0.88, 0.89]}, "seebeck_mass_in_electron_masses": {"300 K": [2.2, 2.2, 2.0, 1.2], "600 K": [1.7, 1.7, 1.7, 1.2], "900 K": [1.5, 1.5, 1.5, 1.2]}, "highest_power_factor_over_relaxation_time_1e10_W_per_m_K2_s": {"300 K": 13, "600 K": 25, "900 K": 38}, "doping_at_that_power_factor_per_cm3": {"300 K": 1e+20, "600 K": 3e+20, "900 K": 4e+20}, "seebeck_coefficient_at_that_power_factor_microvolt_per_K": {"300 K": -168, "600 K": -168, "900 K": -169}, "gap_of_these_bands_eV": 2.1}, "ground_state": {"method": "r²SCAN+rVV10", "program": "dft", "energy_above_hull_meV_per_atom": 0, "magnetic_order": "none"}, "notes_on_the_results": {"notes": ["The bands have a gap of 2.10 eV, against a gap of 2.13 eV without spin–orbit coupling.", "Within 0.3 eV of their bottom, the conduction bands have minima at a point near k = (0.33, 0.32, 0.23) (2 valleys). Here k is in the reciprocal axes of the conventional cell. Valleys with a barrier of under 15 meV between them count as one. Where two bands cross, the interpolation can make the crossing look like a valley.", "The sums count the calculated bands' states within 1.2 eV of the band edges, with BoltzTraP2's limit on the Fermi function's argument (fd._FD_XMAX) set to 60. For the second set, our script finds the mean squared velocity at each energy in bins of 0.005 meV, on up to eight randomly shifted k-meshes.", "BoltzTraP2 interpolated the bands from 356 k-points that symmetry leaves distinct, and misses further points near the edges by about 1 meV. The crystal's lattice planes lie up to 9.8 Å apart, so each k-point near a band edge was put on a line of 12 across the zone, at right angles to those planes. As a check, the sums were repeated with lines of half as many, and with a Fourier series that is smoother from one line to the next, each time with other random shifts. That changes the given tables of Seebeck coefficients and conductivities by 1% or less, with a coefficient's size taken as at least 86 μV/K and at most 500.", "The undoped values hang on the gap, and the coefficient above all on the assumption that electrons and holes have the same relaxation time. At 900 K they hold only for a perfect crystal, since a real one's defects can outnumber so few carriers. At 300 and 600 K so few carriers cross the gap that they aren't given.", "The values without an axis are for grains of all orientations side by side. It can conduct under 5% as well along c as it does at best, so the coefficient there is of little use."]}, "run_times": {"this_property": ["r²SCAN single point, 2 runs (6 atoms): 5 s (100 k-points) and 8 s (432 k-points) on 4 vCPUs (AMD EPYC).", "r²SCAN single point with band energies, 2 runs (6 atoms, 100 k-points): 6 s (bands at 33 k-points) and 7 s (bands at 81 k-points) on 4 vCPUs (AMD EPYC).", "r²SCAN+SOC single point with band energies, 2 runs (6 atoms, 100 k-points): 7 s (bands at 49 k-points) and 27 s (bands at 108 k-points) on 16 vCPUs (Intel Xeon).", "r²SCAN+SOC single point with band energies (6 atoms, 100 k-points, bands at 19 k-points): 27 s on 4 vCPUs (Intel Xeon).", "r²SCAN+SOC single point with band energies (6 atoms, 100 k-points, bands at 226 k-points): 44 s on 4 vCPUs (Intel Xeon).", "BoltzTraP2, band interpolation and Boltzmann transport, 3 runs (6 atoms, 6 bands): from 12 s (227 irreducible k-points) to 19 s (356 irreducible k-points) on 4 vCPUs (AMD EPYC), summing to 44 s.", "BoltzTraP2, band interpolation and search for valleys (6 atoms, 6 bands, 136 irreducible k-points): 4 s on 4 vCPUs (AMD EPYC).", "Together these used 19 vCPU-minutes."]}}